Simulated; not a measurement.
{"title": "On fluorinated α-Al₂O₃(0001), with 10.2 F per nm², Ga(CH₃)₃ hands one CH₃ to one Al atom, and leaves with one of the surface's halogen atoms", "sort": "barrier of a ligand exchange", "process": "A model of a step in thermal atomic layer etching. Materials and reagents are varied systematically, so this pair needn't be a known or workable etch.", "equation": "F* + Ga(CH₃)₃ → CH₃* + GaF(CH₃)₂", "notation": "A star marks what is bound to the surface. Each gas is the one written molecule, though some would condense or form dimers, as those of Al and Ga do strongly.", "surface": "fluorinated α-Al₂O₃(0001), with 10.2 F per nm². The reacting atom is one of the top Al atoms, chosen for its bonds to F. It starts with 2 O and 2 F as neighbours, of which 1 F is terminal. Only paths that hand the ligand to that atom were searched.", "series": [{"series": "On fluorides and fluorinated surfaces, Ga(CH₃)₃ hands one CH₃ to a metal atom, and leaves with one of the surface's halogen atoms", "what_changes": "the surface", "here": "fluorinated α-Al₂O₃(0001), with 10.2 F per nm²"}, {"series": "On surfaces of Al₂O₃ that end in a halide, Ga(CH₃)₃ hands one CH₃ to a metal atom, and leaves with one of the surface's halogen atoms", "what_changes": "the face or the site", "here": "fluorinated α-Al₂O₃(0001), with 10.2 F per nm²"}, {"series": "On fluorinated α-Al₂O₃(0001), with 10.2 F per nm², a reagent hands one CH₃ to one Al atom, and leaves with one of the surface's halogen atoms", "what_changes": "the reagent", "here": "Ga(CH₃)₃"}, {"series": "On fluorinated α-Al₂O₃(0001), with 10.2 F per nm², M(CH₃)₃ hands one CH₃ to one Al atom, and leaves with one of the surface's halogen atoms", "what_changes": "the central atom M", "here": "Ga"}, {"series": "On fluorinated α-Al₂O₃(0001), with 10.2 F per nm², GaL₃ hands one L to one Al atom, and leaves with one of the surface's halogen atoms", "what_changes": "the ligand L", "here": "CH₃"}], "method": {"slab": "The slab was cut from the bulk crystal, with 4 Al–O₃–Al layers, of which the lowest is held. Some of the top layer's O were each exchanged for two F, at places that were sought with the learned potential PET-MAD and ranked in r²SCAN+rVV10. Its back has the same ending, which is held too. For this record DFT relaxed all but the 42 held atoms of the slab's 154 (Al₅₆O₇₀F₂₈), in a periodic cell of 12.58 by 12.58 Å at 120° (1.37 nm²) that is 27.5 Å high.", "dft": "Plane-wave PAW DFT, with a cutoff of 570 eV (around which the plane waves fade out), the Γ point alone, Gaussian smearing of 0.02 eV and a dipole correction. Each gas is one molecule in a box, at the same cutoff. Structures were converged on r²SCAN+rVV10's own forces, to 0.03 eV/Å unless a doubt says otherwise, by our optimiser, in which a learned potential only chooses the next point. Each energy is then a single point with a search for lower electronic states, magnetic ones included. The values in HSE06-D3(BJ), rev-vdW-DF2, RPBE and ωB97M-V are such single points on r²SCAN+rVV10's structures, and not those methods' own minima or saddles. RPBE has no dispersion term, so can put a state that dispersion binds, as it does a large adsorbed molecule, far too high.", "search": "Paths were searched with the potential PET-MAD (PET-MAD-S 1.6, learned from r²SCAN without spin), with D3(BJ) added. From 45 choices of reacting atoms it relaxed 336 poses with the bonds half made, tried to climb from 57 of them to saddles, and drove the bonds from 30 other starts, and found 34 paths, repeats included. The choices were of these sorts: Ga goes to a terminal F of the same Al atom; Ga goes to a terminal F that isn't bonded to that Al atom; Ga goes to a bridging F of the same Al atom; Ga goes to a bridging F that isn't bonded to that Al atom. One of the lowest paths was then tried in the DFT run that was kept. A path, or another reaction altogether, may exist. Where a path's products lie above its saddle, it was ranked mostly by their energy in the potential.", "zero_point_terms": "They are harmonic, from the vibrations of 18 atoms at and around the reacting bonds, with all the others held.", "warnings": "The optimiser's points go through the program's interface for dynamics, which can warn of a trajectory's energy whenever the search jumps to an unrelated structure. A real change of electronic state at a given structure shows against its single point, and is then listed as a doubt."}, "known_errors": ["This sort missed our check against the temperatures at which chlorosilanes begin to exchange Cl for F on fluoride powders, which tests only an order. Over 14 cases, the path's highest point over the free reagent in r²SCAN+rVV10 put 16 of 22 like pairs (73%) in the measured order, where the mark was 75% and chance gives 50%. No other reagent or sort of surface was tested. Si(CH₃)₄, which doesn't react, lay above SiCl₄ on 5 of the 5 fluorides that have both values, where the mark was 5 of 6. No single step's measured barrier was found.", "A search with twice the effort and another seed led DFT to a highest saddle or a product over 0.1 eV lower in 8 of 28 repeated cases (by up to 1.19 eV), and to another sort of outcome in 3. On bare oxides alone, it found a lower one in 4 of 7. A finer k-mesh changed 14 cases' energies by 0.003 eV on average (0.4% of their mean size), and by at most 0.01.", "Molecules and crystals passed our check of the changes between like cases, against measured or tabulated enthalpies, which include the vibrations that these energies lack. r²SCAN+rVV10's mean errors, with their shares of the enthalpies' mean size, were 0.17 eV (5%) for 19 sublimations of halides, 0.10 eV (9%) for 13 gaseous dimers and adducts, 0.31 eV (33%) for 9 gas reactions that each exchange two to four F for Cl (half of it from InF₃ alone) and 0.33 eV (35%) for 4 reactions that form gaseous acetylacetonates. In the first two groups its values mostly lie above the enthalpies. On r²SCAN+rVV10's structures the four shares were 4, 8, 50 and 52% in HSE06-D3(BJ); 11, 10, 39 and 46% in rev-vdW-DF2; 43, 42, 41 and 53% in RPBE; 4, 5, 35 and 24% in ωB97M-V.", "Energies are electronic ones, extrapolated to no smearing, with no zero-point, thermal or entropy terms and no spin–orbit coupling. They hold for this slab and coverage, and the slab's size wasn't varied for this case.", "No deeper bound state was searched for in this case."], "doubts": ["Some of these results are doubtful; see the notes after them."], "reacting_bonds": {"where_the_product's_search_began": "Ga goes to a terminal F of the same Al atom", "bonds_to_form": ["C160–Al144", "Ga155–F153"], "bonds_to_break": ["Ga155–C160"], "bonds_free_to_break_or_stay": ["F153–Al144"]}, "outcome": "No path for this step was found, so the barrier is unknown. The search ended thus: “The path has a hump, at which no saddle was found.” The product is the lowest that a separate search with the potential found, relaxed by DFT.", "values": [{"quantity": "barrier", "definition": "No path was found.", "eV": null}, {"quantity": "adsorption energy", "definition": "The energy of the adsorbed complex less that of the reactants apart. It's negative where the gas binds. That state is a chemically bound adduct, with Ga155–F153 formed. Only places near the reacting sites were searched.", "eV": {"r²SCAN+rVV10": -1.06, "HSE06-D3(BJ)": -1.02, "rev-vdW-DF2": -0.83, "RPBE": 0.05, "ωB97M-V": -1.0}, "agreement": "The slab's 4 methods with dispersion agree on the sign, and span 0.23 eV, or 22% of r²SCAN+rVV10's value. RPBE, without dispersion, has the opposite sign to r²SCAN+rVV10.", "zero_point_term_to_add_eV": {"r²SCAN+rVV10": 0.08}}, {"quantity": "reaction energy", "definition": "The energy of the products apart less that of the reactants apart. It's negative where the step releases energy.", "eV": {"r²SCAN+rVV10": 0.33, "HSE06-D3(BJ)": 0.29, "rev-vdW-DF2": 0.26, "RPBE": 0.31, "ωB97M-V": 0.31}, "agreement": "The slab's 4 methods with dispersion agree on the sign, and span 0.07 eV, or 21% of r²SCAN+rVV10's value. RPBE, without dispersion, has the same sign as r²SCAN+rVV10.", "zero_point_term_to_add_eV": {"r²SCAN+rVV10": 0.0}}], "states": {"about": "All of these are r²SCAN+rVV10's, unless a key names another method. An atom's number is its place in the cell, and a bonded neighbour is any atom within about 1.3 times the sum of the covalent radii, which at a saddle can be a mere contact. Energies count from the surface before the step, with any arriving gas far away. Stiff vibrations are the harmonic ones above 1300 cm⁻¹, of the atoms around the reacting bonds alone. A slab's gap and edges are those of the whole thin slab at its k-points, surface states and underside included, so they aren't the material's own. Where a molecule has no bound empty level, its LUMO is a state of its box. The dipole is the whole cell's, and is positive where its positive end is on top. A bond is called parted once it's over a fifth longer than at first, so its atoms can still be bonded neighbours.", "in_order": [{"state": "the surface before the step", "is": "a minimum", "lengths_Å": {"F153–Al144": 1.63}, "bonded_neighbours_Å": {"Al144": "F153 1.63, F137 1.87, O130 1.75, O125 1.75", "F153": "Al144 1.63"}, "bader_charges_e": {"Al144": 2.6, "F153": -0.86}, "gap_eV": {"r²SCAN+rVV10": 6.53, "HSE06-D3(BJ)": 7.62}, "band_edges_from_the_vacuum_eV": {"r²SCAN+rVV10": {"highest_filled": -10.26, "lowest_empty": -3.73}, "HSE06-D3(BJ)": {"highest_filled": -11.18, "lowest_empty": -3.56}}, "dipole_e_Å": -0.01}, {"state": "the arriving gas", "is": "a molecule of GaC₃H₉", "lengths_Å": {"Ga155–C160": 1.96}, "bonded_neighbours_Å": {"Ga155": "C156 1.96, C164 1.96, C160 1.96", "C160": "H162 1.09, H161 1.09, H163 1.09, Ga155 1.96"}, "bader_charges_e": {"Ga155": 1.31, "C160": -0.41}, "homo_lumo_gap_eV": {"r²SCAN+rVV10": 5.43, "HSE06-D3(BJ)": 6.16}}, {"state": "the adsorbed complex", "is": "a minimum off the path, the lowest that was found with the gas whole, which may lie at another site", "energy_eV": -1.06, "lengths_Å": {"Ga155–C160": 1.93, "C164–Al144": 2.02, "Ga155–F153": 1.99}, "bonded_neighbours_Å": {"Al144": "F153 1.75, O130 1.78, O125 1.78, C164 2.02", "F153": "Al144 1.75, Ga155 1.99", "Ga155": "C160 1.93, C156 1.93, C164 2.41, F153 1.99", "C160": "H163 1.09, H161 1.09, H162 1.09, Ga155 1.93", "C164": "H166 1.09, H165 1.10, H167 1.10, Al144 2.02, Ga155 2.41"}, "bader_charges_e": {"Al144": 2.56, "F153": -0.86, "Ga155": 1.42, "C160": -0.43, "C164": -0.75, "sum over the atoms from the gas": 0.09}, "gap_eV": {"r²SCAN+rVV10": 5.59, "HSE06-D3(BJ)": 6.37}, "dipole_e_Å": 1.25, "other_bonds_since_the_reactants": "Al144–C164 formed, and F137–Al144 and Ga155–C164 parted"}, {"state": "the surface after the step", "is": "a minimum", "lengths_Å": {"C160–Al144": 1.91}, "stiff_vibrations_per_cm": [1439, 1442, 3015, 3094, 3095], "bonded_neighbours_Å": {"Al144": "O130 1.77, O125 1.78, C160 1.91, F137 1.93", "C160": "H161 1.09, H163 1.09, H162 1.09, Al144 1.91"}, "bader_charges_e": {"Al144": 2.51, "C160": -0.8}, "gap_eV": {"r²SCAN+rVV10": 5.51, "HSE06-D3(BJ)": 6.4}, "band_edges_from_the_vacuum_eV": {"r²SCAN+rVV10": {"highest_filled": -8.82, "lowest_empty": -3.31}, "HSE06-D3(BJ)": {"highest_filled": -9.52, "lowest_empty": -3.12}}, "dipole_e_Å": 0.31}, {"state": "the leaving gas", "is": "a molecule of GaC₂H₆F", "lengths_Å": {"Ga155–F153": 1.77}, "bonded_neighbours_Å": {"F153": "Ga155 1.77", "Ga155": "F153 1.77, C164 1.94, C156 1.94"}, "bader_charges_e": {"F153": -0.76, "Ga155": 1.49}, "homo_lumo_gap_eV": {"r²SCAN+rVV10": 5.88, "HSE06-D3(BJ)": 6.66}}]}, "structures": {"about": "Positions in Å of the reacting groups and the atoms that hold them, with the vacuum along +z. The minima and saddles are r²SCAN+rVV10's. The slab is periodic in its plane, so two bonded atoms may be printed a cell apart.", "the surface before the step": "O125 6.86 0.42 14.73; O130 4.07 -0.03 14.76; F137 5.04 2.57 14.80; Al144 5.36 0.87 15.52; F153 5.34 1.14 17.12", "the surface after the step": "O125 6.85 0.42 14.73; O130 4.07 -0.03 14.76; F137 5.05 2.58 14.78; Al144 5.36 0.85 15.59; C160 5.34 1.16 17.48; H161 5.51 0.24 18.04; H162 6.12 1.86 17.78; H163 4.38 1.56 17.82"}, "notes_on_the_results": {"doubts": ["In the adsorbed complex a ligand has all but passed to the reacting atom, so the adsorption energy includes most of its transfer."]}, "run_times": ["search for a molecule's low forms with the learned potential OrbMol-v2, 2 runs (10 to 13 atoms): 24 to 27 s each on 8 vCPUs (AMD EPYC).", "search for the step's paths with the learned potential PET-MAD and D3(BJ), 2 runs (167 atoms): 7,796 to 8,884 s each on 16 vCPUs (AMD EPYC).", "r²SCAN+rVV10 relaxation, with the learned potential PET-MAD choosing the steps, 11 runs (154 to 167 atoms): 106 to 779 s each on 16 vCPUs (AMD EPYC, Intel Xeon).", "r²SCAN+rVV10 single point, with a search for lower electronic states, 10 runs (154 to 167 atoms): 59 to 226 s each on 16 vCPUs (AMD EPYC, AMD EPYC 9755, Intel Xeon, Intel Xeon 6975P-C).", "r²SCAN+rVV10 relaxation of a molecule in the DFT code, with the learned potential PET-MAD choosing the steps, 3 runs (10 to 13 atoms): 33 to 46 s each on 8 vCPUs (AMD EPYC, Intel Xeon).", "r²SCAN+rVV10 single point of a molecule in the DFT code, with a search for lower electronic states, 5 runs (10 to 13 atoms): 36 to 58 s each on 8 vCPUs (AMD EPYC, Intel Xeon).", "r²SCAN+rVV10 search for saddles and their ends in the DFT code, with the learned potential PET-MAD choosing the steps, 2 runs (167 atoms): 2,183 to 2,617 s each on 16 vCPUs (Intel Xeon).", "search for the lowest product with the learned potential PET-MAD and D3(BJ) (167 atoms): 425 s on 16 vCPUs (Intel Xeon).", "rev-vdW-DF2 single point of a molecule in the DFT code, with a search for lower electronic states, 4 runs (10 to 13 atoms): 23 to 49 s each on 8 vCPUs (AMD EPYC, Intel Xeon).", "RPBE single point of a molecule in the DFT code, with a search for lower electronic states, 4 runs (10 to 13 atoms): 14 to 25 s each on 8 vCPUs (AMD EPYC, Intel Xeon).", "HSE06-D3(BJ) single point of a molecule in the DFT code, with a search for lower electronic states, 3 runs (10 to 13 atoms): 41 to 61 s each on 8 vCPUs (AMD EPYC, Intel Xeon).", "ωB97M-V single point of a molecule in the DFT code, with a search for lower electronic states, 2 runs (10 to 13 atoms): 85 to 145 s each on 8 vCPUs (AMD EPYC, Intel Xeon).", "rev-vdW-DF2 single point, with a search for lower electronic states, 6 runs (154 to 167 atoms): 57 to 106 s each on 16 vCPUs (AMD EPYC, AMD EPYC 9755, Intel Xeon, Intel Xeon 6975P-C).", "RPBE single point, with a search for lower electronic states, 6 runs (154 to 167 atoms): 25 to 80 s each on 16 vCPUs (AMD EPYC, AMD EPYC 9755, Intel Xeon, Intel Xeon Platinum 8488C).", "HSE06-D3(BJ) single point, with a search for lower electronic states, 3 runs (154 to 157 atoms): 15 to 18 s each on one H200.", "ωB97M-V single point, with a search for lower electronic states, 3 runs (154 to 157 atoms): 22 to 31 s each on one H200.", "HSE06-D3(BJ) single point, with a search for lower electronic states, 3 runs (157 to 167 atoms): 16 to 18 s each on one H100.", "ωB97M-V single point, with a search for lower electronic states, 3 runs (157 to 167 atoms): 29 to 33 s each on one H100.", "r²SCAN+rVV10 force constants by finite differences in the DFT code, 4 runs (154 to 167 atoms): 257 to 1,806 s each on 16 vCPUs (AMD EPYC, AMD EPYC 9755, Intel Xeon, Intel Xeon 6975P-C).", "r²SCAN+rVV10 force constants by finite differences in the DFT code, 2 runs (10 to 13 atoms): 337 to 456 s each on 8 vCPUs (AMD EPYC, AMD EPYC 9755).", "search for low forms with the learned potential PET-MAD and D3(BJ) (157 atoms): 2,343 s on 16 vCPUs (AMD EPYC).", "r²SCAN+rVV10 relaxation of a molecule in the DFT code, with the learned potential OrbMol-v2 choosing the steps, 2 runs (10 to 13 atoms): 18 to 20 s each on 16 vCPUs (AMD EPYC).", "HSE06-D3(BJ) single point of a molecule in the DFT code, with a search for lower electronic states (13 atoms): 14 s on one H200.", "ωB97M-V single point of a molecule in the DFT code, with a search for lower electronic states, 2 runs (10 to 13 atoms): 19 to 20 s each on one H200.", "a run of the DFT code that needed more memory (10 atoms): 65 s on 8 vCPUs (AMD EPYC)."]}